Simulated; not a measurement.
{"material": "amorphous Ti₀.₆Hf₀.₄O₁.₇₁N₀.₁₉ on Si", "family": "amorphous insulators on silicon, germanium and other cubic channels", "design": {"channel": "Si", "host": "Ti", "guest": "Hf", "share": 0.4, "nitrogen": 0.1}, "what": "one cell of amorphous Ti₀.₆Hf₀.₄O₁.₇₁N₀.₁₉", "formula": "Hf14Ti21N6O61", "method": "Quenched from the melt with the learned potential PET-MAD, which also gave the vibrations, and relaxed with its cell in r²SCAN (our DFT code). The gap with vibrations is from one snapshot, so its difference from the gap at rest is noisy. A gap is at Γ. It passes over one filled level for every 20 anions, and up to as many empty ones that are spread over fewer than ten atoms. The optical permittivity is from r²SCAN in VASP.", "check_against_measurements": {"summary": "This method failed its check, against internal photoemission from one group on 12 channels and photoemission from seven groups on silicon. Between channels, a change in the insulator's conduction edge over the channel's valence edge was 0.68 eV off (root mean square), where 0.5 was allowed and predicting no change gives 0.70. A change of insulator was 0.69 eV off for electrons, against 0.64, and 0.87 for holes, against 0.92. Without silica, both were about twice as far off as predicting no change. Against internal photoemission, the conduction edges of insulators other than silica lay 0.5 eV too low on silicon, on average, and 0.5 eV too high on germanium. Barriers for holes were 0.7 eV too high on average, and Al₂O₃'s and HfO₂'s on silicon 0.9 to 2.3 eV too high. Nine of the alloy channels weren't compared, SiGe among them. The channel's gap, which the barrier for electrons subtracts, is unchecked, as are the density, the permittivity and the bonds.", "properties": {}}, "caveats": ["By our own rule, a cell is partly crystallised if its cations' strongest Bragg peak is over half a perfect crystal's. Glassy ones have 0.15 to 0.4 of it, and some lie between.", "The hybrid's gaps of these glasses can miss those of real films by about 2 eV either way. Silica's is 9.9 eV against a measured 8.9 (Afanas'ev and Stesmans, 2000)."], "quench_ps": 14.4, "partly_crystallised": false, "density_g_cm3": 5.947, "optical_permittivity_zz": 4.701, "gap_ev": {"r2scan": 2.951, "hse06": 3.854, "dielectric_dependent_pbe0": 4.277, "dielectric_dependent_pbe0_with_vibrations": 4.351}, "cations": {"Hf": {"anions_around": 6.5, "median_bond_angstrom": 2.114}, "Ti": {"anions_around": 5.524, "median_bond_angstrom": 1.936}}, "largest_force_left_ev_angstrom": 0.043, "structure_from_learned_potential": {"lattice_angstrom": [[10.823, 0.0, 0.0], [0.0, 10.823, 0.0], [0.0, 0.0, 10.823]], "sites_fractional": [["Hf", 0.5975, 0.5155, 0.7579], ["Hf", 0.8487, 0.9636, 0.8935], ["O", 0.7397, 0.4768, 0.1588], ["O", 0.7605, 0.578, 0.6739], ["Ti", 0.8458, 0.3884, 0.2938], ["O", 0.5475, 0.6967, 0.7541], ["O", 0.9103, 0.3373, 0.9749], ["Ti", 0.6805, 0.8663, 0.1425], ["O", 0.3331, 0.7113, 0.4588], ["O", 0.4293, 0.4571, 0.8364], ["Hf", 0.3301, 0.808, 0.0672], ["N", 0.9764, 0.5635, 0.0893], ["O", 0.51, 0.5564, 0.5807], ["Ti", 0.1885, 0.0541, 0.9071], ["Ti", 0.0261, 0.68, 0.9691], ["Hf", 0.5897, 0.5939, 0.1492], ["Ti", 0.5742, 0.4432, 0.4746], ["O", 0.9019, 0.2998, 0.4479], ["O", 0.0104, 0.0491, 0.2924], ["O", 0.3628, 0.1514, 0.5967], ["Hf", 0.3396, 0.558, 0.3424], ["O", 0.4104, 0.7034, 0.9321], ["O", 0.6542, 0.6083, 0.9507], ["O", 0.9004, 0.6011, 0.8669], ["O", 0.5229, 0.9317, 0.8372], ["O", 0.27, 0.4218, 0.2394], ["O", 0.4568, 0.3355, 0.4466], ["N", 0.2712, 0.654, 0.714], ["Hf", 0.199, 0.7992, 0.3446], ["O", 0.1688, 0.8699, 0.167], ["Ti", 0.0218, 0.198, 0.3748], ["Ti", 0.0639, 0.3477, 0.916], ["N", 0.0383, 0.323, 0.2566], ["Ti", 0.5744, 0.7841, 0.9027], ["Ti", 0.741, 0.1385, 0.1088], ["O", 0.0191, 0.9831, 0.9518], ["O", 0.3651, 0.2445, 0.036], ["O", 0.599, 0.8441, 0.5519], ["N", 0.8984, 0.2974, 0.708], ["Ti", 0.9977, 0.1508, 0.6951], ["Ti", 0.0932, 0.4809, 0.2053], ["O", 0.3458, 0.9052, 0.6424], ["O", 0.1524, 0.3724, 0.0531], ["O", 0.7373, 0.449, 0.4162], ["Ti", 0.0342, 0.973, 0.1306], ["O", 0.1502, 0.4751, 0.8282], ["O", 0.9627, 0.7941, 0.0782], ["O", 0.884, 0.8069, 0.5681], ["O", 0.6317, 0.0763, 0.6547], ["O", 0.9918, 0.8088, 0.328], ["Ti", 0.4652, 0.0742, 0.7478], ["O", 0.7591, 0.1249, 0.9295], ["Hf", 0.8464, 0.4257, 0.5845], ["Ti", 0.4669, 0.1137, 0.1273], ["O", 0.2022, 0.2046, 0.4013], ["O", 0.1951, 0.6577, 0.9911], ["Ti", 0.728, 0.9364, 0.6058], ["O", 0.4842, 0.4652, 0.0743], ["O", 0.658, 0.3675, 0.6295], ["Hf", 0.4483, 0.7489, 0.6006], ["O", 0.2328, 0.8828, 0.9016], ["O", 0.089, 0.1965, 0.8503], ["O", 0.7206, 0.854, 0.9798], ["O", 0.27, 0.4716, 0.4972], ["O", 0.1377, 0.0165, 0.7232], ["O", 0.0171, 0.7729, 0.7951], ["O", 0.9348, 0.5383, 0.3106], ["Hf", 0.8069, 0.4878, 0.9827], ["Ti", 0.874, 0.7043, 0.7098], ["Ti", 0.9555, 0.9201, 0.4601], ["O", 0.7523, 0.723, 0.2188], ["O", 0.5946, 0.2322, 0.0682], ["O", 0.5343, 0.2097, 0.82], ["O", 0.8471, 0.9994, 0.113], ["O", 0.8011, 0.239, 0.2232], ["N", 0.5407, 0.7834, 0.1034], ["O", 0.3854, 0.9834, 0.0703], ["O", 0.1237, 0.857, 0.5297], ["O", 0.0371, 0.0859, 0.5261], ["O", 0.1501, 0.6112, 0.3082], ["Ti", 0.3032, 0.5823, 0.8671], ["Hf", 0.2331, 0.2467, 0.1835], ["Hf", 0.725, 0.2116, 0.7608], ["Ti", 0.2982, 0.2928, 0.5149], ["O", 0.2859, 0.9563, 0.3798], ["O", 0.6202, 0.029, 0.1796], ["O", 0.1505, 0.1032, 0.0852], ["O", 0.3398, 0.7101, 0.2247], ["N", 0.862, 0.054, 0.7233], ["O", 0.9864, 0.5552, 0.6062], ["Hf", 0.2323, 0.027, 0.5326], ["Hf", 0.1819, 0.8316, 0.7303], ["O", 0.7669, 0.8281, 0.7636], ["O", 0.1702, 0.3149, 0.6275], ["Hf", 0.1564, 0.5028, 0.6421], ["O", 0.3852, 0.1656, 0.255], ["Ti", 0.9185, 0.6863, 0.2216], ["Ti", 0.4917, 0.3352, 0.9697], ["O", 0.5282, 0.548, 0.3243], ["O", 0.8046, 0.9916, 0.4608], ["O", 0.681, 0.384, 0.8745], ["O", 0.3298, 0.1031, 0.8418]]}, "structure_after_r2scan": {"lattice_angstrom": [[10.946, 0.138, -0.205], [0.138, 10.803, -0.01], [-0.205, -0.01, 10.782]], "sites_fractional": [["Hf", 0.5963, 0.5162, 0.7576], ["Hf", 0.8451, 0.961, 0.9005], ["O", 0.7422, 0.4742, 0.1554], ["O", 0.7577, 0.5774, 0.6742], ["Ti", 0.8475, 0.3907, 0.2934], ["O", 0.5448, 0.6998, 0.7535], ["O", 0.915, 0.342, 0.968], ["Ti", 0.6758, 0.8616, 0.146], ["O", 0.3315, 0.711, 0.4599], ["O", 0.4324, 0.4571, 0.8309], ["Hf", 0.3292, 0.8072, 0.0703], ["N", 0.979, 0.5649, 0.0874], ["O", 0.5122, 0.5618, 0.5741], ["Ti", 0.1906, 0.0545, 0.9048], ["Ti", 0.0304, 0.6801, 0.9673], ["Hf", 0.5889, 0.5865, 0.1492], ["Ti", 0.5745, 0.4423, 0.4741], ["O", 0.9116, 0.3073, 0.4472], ["O", 0.0156, 0.0491, 0.2883], ["O", 0.3653, 0.1494, 0.5978], ["Hf", 0.3402, 0.5562, 0.3447], ["O", 0.4085, 0.7038, 0.933], ["O", 0.6524, 0.6076, 0.9473], ["O", 0.8976, 0.6053, 0.8679], ["O", 0.5198, 0.9318, 0.839], ["O", 0.2679, 0.4189, 0.2435], ["O", 0.4494, 0.3451, 0.4469], ["N", 0.2702, 0.6514, 0.7142], ["Hf", 0.1974, 0.8009, 0.345], ["O", 0.1686, 0.8699, 0.1657], ["Ti", 0.0235, 0.198, 0.3714], ["Ti", 0.0658, 0.3502, 0.9127], ["N", 0.0413, 0.3204, 0.254], ["Ti", 0.5685, 0.7823, 0.9059], ["Ti", 0.7413, 0.1371, 0.1104], ["O", 0.0188, 0.9851, 0.9464], ["O", 0.3635, 0.2446, 0.0384], ["O", 0.6008, 0.8467, 0.5492], ["N", 0.8926, 0.2925, 0.7063], ["Ti", 0.9897, 0.144, 0.6966], ["Ti", 0.0925, 0.4799, 0.206], ["O", 0.3449, 0.9042, 0.6459], ["O", 0.1518, 0.3711, 0.0542], ["O", 0.7352, 0.4457, 0.4136], ["Ti", 0.0374, 0.9779, 0.1253], ["O", 0.1505, 0.4784, 0.8291], ["O", 0.9638, 0.7958, 0.0731], ["O", 0.886, 0.8067, 0.5686], ["O", 0.6285, 0.0743, 0.66], ["O", 0.9917, 0.8102, 0.3293], ["Ti", 0.4634, 0.076, 0.7491], ["O", 0.7555, 0.1256, 0.9305], ["Hf", 0.8435, 0.4248, 0.5839], ["Ti", 0.4679, 0.1129, 0.1323], ["O", 0.2013, 0.2033, 0.407], ["O", 0.1979, 0.6582, 0.9925], ["Ti", 0.7297, 0.939, 0.6061], ["O", 0.4823, 0.4657, 0.0686], ["O", 0.656, 0.3672, 0.6273], ["Hf", 0.4536, 0.7565, 0.596], ["O", 0.2326, 0.8832, 0.9029], ["O", 0.0891, 0.1982, 0.8477], ["O", 0.713, 0.8564, 0.9835], ["O", 0.2609, 0.4746, 0.4956], ["O", 0.1382, 0.0161, 0.7237], ["O", 0.025, 0.7617, 0.7901], ["O", 0.9368, 0.5361, 0.3068], ["Hf", 0.8086, 0.4904, 0.981], ["Ti", 0.8729, 0.7, 0.71], ["Ti", 0.9538, 0.9182, 0.4642], ["O", 0.7601, 0.7206, 0.2159], ["O", 0.5919, 0.2305, 0.0694], ["O", 0.5314, 0.2138, 0.8208], ["O", 0.8536, 0.0023, 0.1083], ["O", 0.8076, 0.2375, 0.223], ["N", 0.5396, 0.7781, 0.1079], ["O", 0.3859, 0.9829, 0.0769], ["O", 0.1238, 0.8585, 0.5313], ["O", 0.0325, 0.0867, 0.5264], ["O", 0.1484, 0.6148, 0.3037], ["Ti", 0.3052, 0.581, 0.8677], ["Hf", 0.234, 0.2448, 0.1854], ["Hf", 0.7224, 0.2127, 0.761], ["Ti", 0.298, 0.296, 0.5178], ["O", 0.2813, 0.9568, 0.3848], ["O", 0.626, 0.0286, 0.182], ["O", 0.1531, 0.1039, 0.0826], ["O", 0.3385, 0.7086, 0.2275], ["N", 0.8587, 0.0501, 0.7274], ["O", 0.981, 0.5507, 0.6075], ["Hf", 0.2299, 0.0301, 0.536], ["Hf", 0.1821, 0.8289, 0.7293], ["O", 0.7715, 0.8284, 0.764], ["O", 0.1813, 0.3188, 0.634], ["Hf", 0.1544, 0.505, 0.6415], ["O", 0.389, 0.1647, 0.2598], ["Ti", 0.9252, 0.6894, 0.219], ["Ti", 0.4859, 0.3292, 0.9677], ["O", 0.5264, 0.5443, 0.3199], ["O", 0.8035, 0.9948, 0.4633], ["O", 0.6868, 0.3846, 0.8706], ["O", 0.3303, 0.1021, 0.8431]]}, "run_times": ["r²SCAN and HSE06 on the channel's crystal in our DFT code (8 atoms): 26 s on 16 vCPUs (Intel Xeon).", "melt, quench and vibrations of the glass with PET-MAD, 6 runs (102 atoms): 1,006 to 1,178 s each on 4 vCPUs (Intel Xeon).", "r²SCAN relaxation of the glass in our DFT code, 6 runs (102 atoms): 224 to 1,643 s each on 16 vCPUs (AMD EPYC, Intel Xeon).", "levels of the glass in our DFT code, once with HSE06 and twice with dielectric-dependent PBE0, 6 runs (102 atoms): 353 to 1,717 s each on 16 vCPUs (AMD EPYC).", "melt and quench of the insulator on the channel with PET-MAD, 10 runs (219 atoms): 956 to 1,592 s each on 16 vCPUs (AMD EPYC, Intel Xeon).", "r²SCAN relaxation of the stack in our DFT code, 10 runs (219 atoms): 168 to 379 s each on 16 vCPUs (AMD EPYC, Intel Xeon)."]}